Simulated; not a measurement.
{"formula": "Ta2Cr4Zn3C3", "space_group": "C2/c", "property": "orbital make-up of the electronic states", "method": {"name": "r²SCAN, with Löwdin's projections of the states", "program": "our DFT code", "known_error": "In our tests on 61 crystals, our DFT code and VASP agreed within 0.05 eV on a centre and 1 point on a share nine times in ten, but another choice of orbitals often changes a share by 10 to 60% of itself, and typically moves a centre by 0.1 eV, or by 0.3 for an early metal's d and 0.7 for a metal's p."}, "notes": ["Our DFT code projects the states on free atoms' orbitals, made orthogonal by Löwdin's method, and our own script averages over energy, so counts and shares are approximate.", "A shell's centre is the mean energy of the middle 80% of its filled states, over all its element's atoms, and its marks are the means around their 10% and 90% points. Its count includes its share of the bonds, so a formally empty shell has one too.", "In our tests against measurement (in arXiv:1505.05245 and arXiv:2007.11150), r²SCAN put the d states of Zn and Cd 1.6 to 3.2 eV too high.", "Energies are from the Fermi level, and states are counted down to −17 eV. A shell may have gaps between its marks, so its centre is a mean and needn't be a level. Weight in a distant band can pull a mark far out, and the centre too.", "Densities of states are of both spins, and are converged to about 5%, except beside narrow peaks and in dips. Those at the Fermi level are averaged over about 0.1 eV, so beside a steep edge they take in its tail.", "The rest of the states lies in shells that aren't named, such as most elements' outer s, or in no orbital, as between the atoms. Most metals' empty p shells aren't projected on, so their neighbours' counts and shares take in part of that weight.", "These states are calculated without spin–orbit coupling, which would split Ta 5d.", "The remaining notes are on the crystal's structure and ground state.", "r²SCAN puts the magnetic metals Cr, Fe and Co too low in energy beside many of their compounds, so one that has been made can seem unstable, most of all where that element is among its competing phases.", "r²SCAN can give a metal moments that are too large, or that the real one lacks, and can choose the wrong order."], "structure": {"cell": {"a": 8.815, "b": 5.09, "c": 13.03, "beta": 103.06}, "sites": [["Ta", "8f", 0.0464, 0.0831, 0.8922], ["Cr", "8f", 0.1091, 0.4143, 0.0781], ["Cr", "8f", 0.2253, 0.4173, 0.422], ["Zn", "4e", 0, 0.4559, 0.25], ["Zn", "8f", 0.2308, 0.1471, 0.2503], ["C", "4c", 0.25, 0.25, 0], ["C", "8f", 0.0824, 0.2472, 0.4998]], "relaxed_in": "r²SCAN", "starting_structure": "a calculated one from the Open Quantum Materials Database"}, "values": {"filled_shells": {"Ta 5d": {"electrons_per_atom": 4.0, "centre_eV": -3.31, "lower_mark_eV": null, "upper_mark_eV": -0.7}, "Cr 3d": {"electrons_per_atom": 5.2, "centre_eV": -2.6, "lower_mark_eV": -6.5, "upper_mark_eV": -0.6}, "Zn 3d": {"electrons_per_atom": 9.9, "centre_eV": -7.35, "lower_mark_eV": -7.9, "upper_mark_eV": -6.8}, "C 2p": {"electrons_per_atom": 3.3, "centre_eV": -5.02, "lower_mark_eV": -6.8, "upper_mark_eV": -2.8}}, "states_at_the_fermi_level_per_eV_per_atom": 0.24, "mean_states_per_eV_per_atom_in_ranges_from_the_fermi_level": {"−1.5 to 0 eV": 0.6, "−0.3 to 0 eV": 0.31, "0 to 0.3 eV": 0.35, "0 to 1.5 eV": 0.57}, "shares_at_the_fermi_level_percent": {"Cr 3d": 61, "Ta 5d": 25, "C 2p": 5, "Zn 3d": 1, "the rest": 8}, "states_at_the_fermi_level_per_eV_per_atom_of_its_element": {"Ta 5d": 0.36, "Cr 3d": 0.43, "Zn 3d": 0.01, "C 2p": 0.044}}, "ground_state": {"method": "r²SCAN", "program": "our DFT code", "energy_above_hull_meV_per_atom": 68, "magnetic_order": "antiferromagnetic"}, "notes_on_the_results": {"notes": ["Part of Ta 5d lies far down, among the s bands, which pull its lower mark down to −8.3 eV, so that isn't given as a value.", "Within 1.5 eV of the Fermi level the density of states, per eV and atom and averaged over about 0.1 eV, is highest (0.83) at +0.95 eV. Within 1.5 eV of the Fermi level it is lowest (0.24) at the Fermi level."]}, "run_times": {"this_property": ["Our DFT code, r²SCAN single point with density of states (24 atoms, 8×8×8 k-mesh, 15×15×15 k-mesh for the density of states, spin-polarised): 16 min on 16 vCPUs (AMD EPYC)."]}}